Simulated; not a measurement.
{"formula": "Mg3Zn4", "space_group": "P6_3/m", "property": "relaxed structure and formation energy", "method": {"name": "r²SCAN", "program": "dft", "known_error": "On alloys and other crystals with few anions or none in our tests, it missed measured formation enthalpies by 0.05 eV per atom and volumes by 1.5% on average. Its competing phases and elements may have used any of our builds. Put on one zero, their energies agreed within 0.13 meV per atom in nine of ten, but about one magnetic run in fifty ended in another state."}, "notes": ["A learned potential took the relaxation's first steps, and DFT finished it. No distortion of lower symmetry was looked for, except any that an order of spins or orbitals brings, so the crystal may be unstable against one.", "The hull is built from a list of measured and predicted phases of these elements, in the same method. Most of those were relaxed by a learned potential and then loosely by DFT, which in a few left the potential's cell as it was.", "The states at the Fermi level are averaged over about 0.1 eV.", "A label such as Zn1 counts that element's sites, in the structure's order.", "The formation energy is relative to hcp Mg and hcp Zn.", "Our list of phases has no other structure of this formula, so none was compared."], "structure": {"cell": {"a": 7.771, "c": 4.534}, "sites": [["Mg", "6h", 0.4561, 0.0964, 0.25], ["Zn", "2c", "1/3", "2/3", 0.25], ["Zn", "6h", 0.0511, 0.8254, 0.25]], "relaxed_in": "r²SCAN", "before_relaxation": {"source": "a calculated one from the Open Quantum Materials Database", "space_group": "P6_3/m", "cell": {"a": 7.736, "c": 4.645}, "sites": [["Mg", "6h", 0.4594, 0.0948, 0.25], ["Zn", "2c", "1/3", "2/3", 0.25], ["Zn", "6h", 0.0502, 0.8192, 0.25]]}}, "values": {"formation_energy_eV_per_atom": -0.043, "energy_above_hull_meV_per_atom": 99, "cohesive_energy_eV_per_atom": 1.62, "band_gap_eV": 0.0, "states_at_fermi_level_per_eV_per_atom": 0.24, "unenhanced_sommerfeld_coefficient_mJ_per_K2_per_mol_of_atoms": 0.57, "density_g_per_cm3": 4.68, "volume_Å3_per_atom": 16.94, "magnetic_order": "none", "dimensions_of_bonding": 3, "is_polar": false, "nearest_neighbours_Å": {"Zn–Zn": 2.76, "Mg–Zn": 2.78}, "neighbours": {"Mg": "8 Zn at 2.78 to 3.20 Å and 4 Mg (2 at 2.98 and 2 at 3.03 Å) [anticuboctahedron]", "Zn1": "9 Mg (6 at 2.86 and 3 at 2.98 Å) and 3 Zn at 3.01 Å [anticuboctahedron]", "Zn2": "7 Zn (2 at 2.76, 4 at 2.77 and 1 at 3.01 Å) and 5 Mg (4 at 2.78 to 2.83 and 1 at 3.20 Å) [anticuboctahedron]"}, "lowest_mixture_of_other_formulas": [{"formula": "MgZn2", "space_group": "P6_3/mmc", "share_of_atoms": 0.857, "formation_energy_eV_per_atom": -0.165, "structure_is_from": "the Materials Project"}, {"formula": "Mg", "share_of_atoms": 0.143}], "energy_above_that_mixture_meV_per_atom": 99}, "notes_on_the_results": {"notes": ["No lower state came from starting with parallel spins.", "Its electrons could fill whole bands, but these overlap the next by at least 1.75 eV."]}, "run_times": {"relaxation_and_ground_state": ["The learned potential PET-MAD, first guess at the structure, which DFT may not use (14 atoms): 10 s on 4 vCPUs (Intel Xeon).", "r²SCAN single point, 2 runs (14 atoms): 10 s (200 k-points, light settings) and 25 s (45 k-points, spin-polarised) on 4 vCPUs (Intel Xeon).", "r²SCAN single point, 3 runs (14 atoms): from 5 s (200 k-points, spin-polarised, light settings) to 9 s (539 k-points) on 16 vCPUs, summing to 21 s.", "r²SCAN relaxation (14 atoms, 225 k-points, 5 steps): 10 s on 16 vCPUs (Intel Xeon).", "r²SCAN single point with band energies (14 atoms, 225 k-points, bands at 138 k-points): 26 s on 16 vCPUs (Intel Xeon).", "Together these used 18 vCPU-minutes."]}}